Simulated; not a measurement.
{"formula": "Sr6Y2Al4O15", "space_group": "C2", "property": "point defect", "of": {"defect": "Dy on Y's site"}, "method": {"name": "HSE06 supercell at one k-point, with the atoms held where r²SCAN left them after a search in PBEsol, and corrected for its size, with the 4f electrons of Dy held in the core, as many as Dy³⁺ has", "program": "VASP 6.6.1, with our DFT code for the band gap and the permittivities, and pydefect 0.10.1 for the correction", "known_error": "This sort of defect wasn't checked systematically, but donors' levels deeper than 0.1 eV were 0.3 eV from measured ones on average, and anion vacancies' 0.5 eV; any level at which the 4f shell of Dy gains or loses an electron is missing, and so is any charge that needs one."}, "notes": ["Charges from +2 to −2 were calculated, in a supercell of 81 atoms whose images lie 9.6 Å apart. There, at one k-point, VASP relaxed 15 defect structures with PBEsol, and then, with r²SCAN, the best at each charge that the defect held. A relaxation stops, often at its first step in the second functional, once it is predicted to gain under 4 meV more in the first or 8 meV in the second, and that gain is counted. One that runs out of steps may have up to 50 meV left. The size correction (after Kumagai and Oba) uses a static permittivity of 12 to 21 by axis.", "An electron that might trap itself beside it wasn't sought.", "The remaining notes are on the crystal's structure and ground state.", "The gap in r²SCAN is typically 20 to 30% too narrow, by our tests."], "caution": "Some of these results are doubtful; see the notes after them.", "values": {"stable_charges": null, "transition_levels": null}, "structure": {"cell": {"a": 17.58, "b": 5.733, "c": 7.697, "beta": 90.75}, "sites": [["Sr", "2a", 0, 0, 0], ["Sr", "2b", 0, 0.9351, 0.5], ["Sr", "4c", 0.1591, 0.5644, 0.9671], ["Sr", "4c", 0.1733, 0.5451, 0.5042], ["Y", "4c", 0.157, 0.0404, 0.2463], ["Al", "4c", 0.0131, 0.5004, 0.2267], ["Al", "4c", 0.1907, 0.0521, 0.7561], ["O", "2a", 0, 0.5037, 0], ["O", "4c", 0.0432, 0.2159, 0.272], ["O", "4c", 0.0706, 0.6136, 0.6918], ["O", "4c", 0.0883, 0.7039, 0.2589], ["O", "4c", 0.1371, 0.0324, 0.9481], ["O", "4c", 0.1592, 0.0398, 0.5372], ["O", "4c", 0.2399, 0.3199, 0.7667], ["O", "4c", 0.2393, 0.3293, 0.2269]], "relaxed_in": "r²SCAN", "starting_structure": "a calculated one from the Materials Project"}, "ground_state": {"method": "r²SCAN", "program": "our DFT code", "energy_above_hull_meV_per_atom": 0, "magnetic_order": "none"}, "notes_on_the_results": {"notes": ["VASP then ran HSE06 on three of the defect's structures and on the perfect cell, with the atoms held. Those are the states that were stable in r²SCAN or might become so, and the hybrid hasn't tested any other charge. The valence-band top is the perfect cell's highest level, moved by r²SCAN's step from its k-point to the true top, and the gap of 5.7 eV is HSE06's by our DFT code.", "Its levels in HSE06 aren't settled, since the study in r²SCAN traps a hole on it, and the hybrid binds it less than that study does, and by under 0.6 eV if at all, on a structure from that study.", "Counting from the valence-band top, the study from r²SCAN's energies, in the same gap, has (+1/0) at 0.84 eV. Not all of that study's levels are settled.", "These further numbers aren't settled. By HSE06's own states, at +2, +1 and 0, the metastable (+1/0) lies 0.28 eV above the valence-band top, and (+2/0) lies 0.44 eV above the valence-band top."]}, "run_times": {"this_property": ["Our DFT code, r²SCAN single point (27 atoms, 24 k-points): 18 s on 4 vCPUs (Intel Xeon).", "Our DFT code, HSE06 single point with band energies (27 atoms, 15 k-points, bands at 3 k-points): 6.9 min on 16 vCPUs (Intel Xeon).", "Our DFT code, r²SCAN single point with band energies (27 atoms, 50 k-points, bands at 4 k-points): 35 s on 16 vCPUs (Intel Xeon).", "Our DFT code, r²SCAN DFPT Γ-point phonons, permittivity and Born charges with their ground state (27 atoms, 24 k-points, 48-point k-mesh for the field's response in a reduced basis): 33 min on 16 vCPUs (Intel Xeon).", "pydefect, finite-size charge corrections, 24 runs: 2 to 6 s each on 4 vCPUs, summing to 72 s.", "Its runs, timed or not, include those on the perfect crystal, and the semilocal search for the defect's structures."]}}